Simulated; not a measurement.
{"formula": "SrCuGe", "space_group": "P-6m2", "property": "electric field gradients and quadrupole couplings", "method": {"name": "r²SCAN", "program": "dft", "known_error": "In our tests on 74 crystals, 83 quadrupole couplings of various elements lay typically 10% from the measured ones, and within 25% four times in five, though small ones can be far off."}, "notes": ["The gradients are for atoms at rest. Vzz is the tensor's principal value of largest size. A coupling is the size of eQVzz/h, for the isotope's tabulated quadrupole moment Q (Stone, IAEA, INDC(NDS)-0833, 2021)."], "caution": "Some of these results are doubtful; see the notes after them.", "values": {"sites": {"Sr": {"Vzz_1e21_V_per_m2": -4.12, "asymmetry": 0.0, "isotope": "87Sr", "quadrupole_coupling_size_MHz": 30.4, "highest_NQR_line_MHz": 5.06}, "Cu": {"Vzz_1e21_V_per_m2": 4.02, "asymmetry": 0.0, "Vzz_axis": "along c", "isotope": "63Cu", "quadrupole_coupling_size_MHz": 21.4, "highest_NQR_line_MHz": 10.7}, "Ge": {"Vzz_1e21_V_per_m2": -1.95, "asymmetry": 0.0, "isotope": "73Ge", "quadrupole_coupling_size_MHz": 9.23, "highest_NQR_line_MHz": 1.54}}}, "structure": {"cell": {"a": 4.173, "c": 4.64}, "sites": [["Sr", "1a", 0, 0, 0], ["Cu", "1d", "1/3", "2/3", 0.5], ["Ge", "1f", "2/3", "1/3", 0.5]], "relaxed_in": "r²SCAN", "starting_structure": "a calculated one from the Materials Project"}, "ground_state": {"method": "r²SCAN", "program": "dft", "energy_above_hull_meV_per_atom": 21, "magnetic_order": "none"}, "notes_on_the_results": {"notes": ["By Löwdin's projections, Cu's d orbitals hold 9.70 electrons, and dxy + dx²−y² − (dxz + dyz)/2 − dz² is −0.08, with z along the axis of Vzz. These counts move charge from anions to cations, so they compare only between sites with like neighbours, and to about 0.03 electron. A positive imbalance makes Vzz more positive, but uneven p orbitals, which aren't counted, often outweigh it.", "At Sr and Ge, a coarser mesh of k-points may change the gradient by up to a quarter, or by 0.04 × 10²¹ V/m² where it is small."]}, "run_times": {"this_property": ["r²SCAN single point with electric field gradients (3 atoms, 17,496 k-points): 35 s on 16 vCPUs (Intel Xeon).", "r²SCAN single point with electric field gradients (3 atoms, 7,200 k-points): 52 s on 4 vCPUs (Intel Xeon).", "r²SCAN single point (3 atoms, 3,840 k-points): 25 s on 4 vCPUs (Intel Xeon).", "Together these used 14 vCPU-minutes."]}}